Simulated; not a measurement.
{"formula": "MnAlO3", "space_group": "P-1", "property": "phonon spectrum", "method": {"name": "harmonic phonons by finite displacements in r²SCAN+U", "program": "The DFT code for the forces and phonopy 4.13 for the interpolation, with our own scripts for the force constants and sums", "known_error": "In our tests of r²SCAN on magnetic insulators, mostly with a U, the highest optical frequency at Γ, without any longitudinal shift, was typically 1% from the measured one and at worst 35% (17 crystals), and the entropy, which lacks the spins' part, up to 22% too low (4)."}, "notes": ["The force constants are from frozen waves at 8 distinct wavevectors, on a superlattice that is at least 9 Å across.", "The LO–TO splitting is from Born charges and ε∞ found by perturbation theory with PBEsol+U, on the crystal as relaxed in PBEsol+U, with a U of 3.9 eV on Mn, so the longitudinal modes and the highest frequency are less sure than the rest.", "The optical frequencies at Γ are without the shift of the longitudinal modes.", "On a superlattice under 10 Å across the displacements may be off by 5% or more, since it has few of the long waves on which they rest.", "The sums over the modes are given whether or not the crystal survives to each temperature, and leave out anharmonicity, thermal expansion and the spins' part.", "An instability between the calculated wavevectors could be missed, as could a weak one to a uniform strain.", "The Debye temperature is that of a Debye spectrum with the same mean frequency, and can lie far from the usual one, which rests on the sound waves.", "The dispersion's lines are in the reciprocal axes of the conventional cell, and run from Γ up to the wave that doubles the primitive cell. A point with * is interpolated, which is least sure for the lowest branches, and can make a real mode imaginary. At ζ = 0 the longitudinal modes have their shift for that direction. On a superlattice under 10 Å across, a low mode with * can be off by half or more, as one was in our test of HfVGe.", "Wavevectors q are in the reciprocal axes of the conventional cell.", "The remaining notes are on the crystal's structure and ground state.", "In our tests on oxides, the gap in r²SCAN with a U missed measured ones by 0.5 eV on average, and was about as often too wide as too narrow.", "r²SCAN+U can choose the wrong magnetic order, or give one to a crystal that really has none."], "values": {"has_imaginary_modes": false, "highest_frequency_cm-1": 795, "optical_frequencies_at_gamma_cm-1": [191, 236, 266, 297, 321, 342, 346, 348, 358, 376, 399, 417, 444, 448, 460, 486, 499, 501, 543, 554, 568, 582, 609, 668, 673, 686, 760], "highest_longitudinal_frequency_at_gamma_cm-1": 786, "frequencies_at_zone_boundary_cm-1": {"q = (1/2, 1/2, 0)": [142, 162, 185, 196, 222, 264, 273, 295, 296, 341, 375, 379, 391, 401, 411, 420, 449, 452, 479, 497, 515, 523, 559, 578, 601, 637, 695, 696, 746, 790], "q = (0, 1/2, 0)": [149, 186, 200, 211, 241, 261, 262, 293, 312, 322, 338, 360, 370, 416, 420, 436, 452, 476, 488, 488, 525, 532, 572, 585, 629, 665, 681, 684, 718, 758], "q = (0, 0, 1/2)": [153, 158, 177, 195, 209, 270, 270, 321, 327, 332, 336, 378, 383, 421, 438, 445, 450, 456, 492, 503, 513, 527, 575, 582, 601, 649, 660, 693, 776, 777], "q = (0, 1/2, 1/2)": [155, 161, 186, 204, 234, 260, 291, 295, 311, 340, 353, 367, 386, 402, 404, 437, 447, 460, 478, 518, 525, 529, 566, 566, 598, 607, 706, 733, 741, 751], "q = (1/2, 0, 0)": [156, 164, 180, 192, 215, 229, 313, 315, 330, 334, 360, 374, 383, 413, 426, 431, 450, 450, 479, 489, 530, 551, 565, 568, 605, 642, 670, 684, 767, 768], "q = (1/2, 1/2, 1/2)": [160, 176, 192, 210, 211, 255, 277, 313, 318, 327, 346, 376, 391, 394, 406, 423, 425, 484, 494, 508, 530, 541, 550, 568, 619, 648, 662, 715, 736, 752], "q = (1/2, 0, 1/2)": [165, 178, 200, 217, 247, 251, 275, 285, 297, 332, 337, 346, 374, 413, 416, 424, 433, 458, 505, 514, 560, 560, 570, 584, 602, 611, 652, 709, 714, 778]}, "dispersion_cm-1": {"(ζ, 0, 0)": {"ζ = 0": [0, 0, 0, 191, 251, 266, 297, 321, 342, 346, 356, 358, 378, 399, 429, 444, 460, 486, 490, 499, 514, 547, 554, 582, 607, 652, 673, 686, 754, 760], "ζ = 1/4*": [91, 98, 153, 189, 244, 254, 271, 311, 338, 350, 355, 378, 403, 411, 416, 427, 447, 478, 479, 491, 518, 556, 564, 570, 607, 652, 668, 686, 758, 766], "ζ = 1/2": [156, 164, 180, 192, 215, 229, 313, 315, 330, 334, 360, 374, 383, 413, 426, 431, 450, 450, 479, 489, 530, 551, 565, 568, 605, 642, 670, 684, 767, 768]}, "(0, ζ, 0)": {"ζ = 0": [0, 0, 0, 191, 266, 266, 297, 321, 342, 347, 352, 358, 381, 399, 443, 444, 460, 486, 486, 499, 505, 544, 566, 580, 582, 668, 673, 686, 742, 760], "ζ = 1/4*": [96, 117, 154, 199, 241, 266, 280, 303, 315, 321, 357, 374, 385, 409, 430, 451, 458, 464, 491, 499, 502, 539, 573, 586, 600, 660, 682, 685, 735, 761], "ζ = 1/2": [149, 186, 200, 211, 241, 261, 262, 293, 312, 322, 338, 360, 370, 416, 420, 436, 452, 476, 488, 488, 525, 532, 572, 585, 629, 665, 681, 684, 718, 758]}, "(0, 0, ζ)": {"ζ = 0": [0, 0, 0, 191, 250, 266, 297, 321, 342, 346, 356, 358, 388, 399, 433, 444, 455, 460, 486, 499, 536, 546, 563, 582, 595, 663, 673, 686, 760, 763], "ζ = 1/4*": [82, 101, 166, 197, 218, 265, 270, 321, 328, 338, 355, 370, 385, 419, 429, 450, 456, 458, 485, 501, 520, 549, 558, 583, 599, 653, 672, 689, 768, 770], "ζ = 1/2": [153, 158, 177, 195, 209, 270, 270, 321, 327, 332, 336, 378, 383, 421, 438, 445, 450, 456, 492, 503, 513, 527, 575, 582, 601, 649, 660, 693, 776, 777]}}, "density_of_states": {"bin_width_cm-1": 40, "percent_of_modes": [0, 0, 1, 3, 6, 6, 6, 7, 7, 8, 9, 8, 7, 7, 6, 4, 4, 5, 4, 3]}, "mean_frequency_cm-1": 433, "mean_frequency_by_element_cm-1": {"Mn": 284, "Al": 411, "O": 490}, "debye_temperature_of_the_mean_frequency_K": 831, "widest_gap_cm-1": 0, "zero_point_energy_meV_per_atom": 80.6, "vibrational_free_energy_meV_per_atom": {"50 K": 81, "100 K": 80, "200 K": 75, "298 K": 65, "600 K": -1, "1000 K": -143}, "vibrational_entropy_J_per_K_mol_atoms": {"50 K": 0.3, "100 K": 1.8, "200 K": 7.5, "298 K": 13.4, "600 K": 27.7, "1000 K": 39.6}, "isochoric_heat_capacity_J_per_K_mol_atoms": {"50 K": 0.8, "100 K": 4.4, "200 K": 12.4, "298 K": 17.4, "600 K": 22.6, "1000 K": 24.0}, "isochoric_specific_heat_at_298_K_J_per_g_K": 0.668, "mean_on_site_force_constant_N_per_m": {"Mn": 327, "Al": 300, "O": 252}, "rms_displacement_along_one_axis_at_298_K_Å": {"Mn": 0.058, "Al": 0.058, "O": 0.065}, "rms_displacement_along_one_axis_at_0_K_Å": {"Mn": 0.037, "Al": 0.042, "O": 0.05}, "rms_displacement_by_axis_at_298_K_Å": {"Mn": {"a": 0.055, "b": 0.056, "c": 0.053}, "Al": {"a": 0.057, "b": 0.057, "c": 0.059}, "O": {"a": 0.063, "b": 0.062, "c": 0.064}}}, "structure": {"cell": {"a": 4.793, "b": 4.921, "c": 5.175, "alpha": 63.66, "beta": 88.92, "gamma": 62.39}, "sites": [["Mn", "2i", 0.1436, 0.216, 0.4415], ["Al", "2i", 0.351, 0.8001, 0.0444], ["O", "2i", 0.0528, 0.9972, 0.2458], ["O", "2i", 0.2856, 0.2655, 0.7592], ["O", "2i", 0.4141, 0.3517, 0.2182]], "relaxed_in": "r²SCAN+U (U = 1.7 eV on Mn)", "starting_structure": "a calculated one from the Materials Project"}, "ground_state": {"method": "r²SCAN+U", "program": "dft", "energy_above_hull_meV_per_atom": 45, "magnetic_order": "antiferromagnetic"}, "notes_on_the_results": {"notes": ["The zone's boundary is listed only where a wave doubles the cell. The softest mode there has 83% of its kinetic energy on Mn. Mn moves furthest.", "The spectrum has no gap wider than 6 cm⁻¹.", "The forces are those of its calculated antiferromagnetic order at 0 K."]}, "run_times": {"this_property": ["r²SCAN+U single point, 145 runs (spin-polarised): from 12 s (10 atoms, 288 k-points) to 33 s (20 atoms, 144 k-points) on 16 vCPUs (AMD EPYC), summing to 57 min.", "PBEsol+U single point, 4 runs (10 atoms, spin-polarised): from 7 s (48 k-points, light settings) to 14 s (100 k-points) on 4 vCPUs (AMD EPYC), summing to 40 s.", "PBEsol+U single point (10 atoms, 432 k-points, spin-polarised): 17 s on 16 vCPUs (AMD EPYC).", "PBEsol+U search for the lowest filling of the orbitals, 2 runs (10 atoms, 3×3×3 k-mesh, spin-polarised, light settings): 5 to 7 s each on 4 vCPUs (AMD EPYC).", "PBEsol+U relaxation (10 atoms, 100 k-points, spin-polarised, 7 steps): 16 s on 16 vCPUs (AMD EPYC).", "PBEsol+U single point with band energies, 3 runs (10 atoms, 432 k-points, spin-polarised): from 16 s (bands at 15 k-points) to 25 s (bands at 323 k-points) on 16 vCPUs (AMD EPYC), summing to 58 s.", "PBEsol+U DFPT permittivity and Born charges with their ground state (10 atoms, 180 k-points, further k-points of its own for the field's response, spin-polarised): 32 s on 16 vCPUs (AMD EPYC).", "phonopy, phonon spectrum and thermal properties from given force constants (10 atoms): 6 s on 4 vCPUs (AMD EPYC).", "phonopy, phonon density of states from given force constants (10 atoms): 3 s on 4 vCPUs (AMD EPYC).", "phonopy, phonon dispersion from given force constants (10 atoms): 2 s on 4 vCPUs (AMD EPYC).", "Together these used 16 vCPU-hours."]}}